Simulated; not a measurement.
{"subject": "3C-SiC with N on 6.25% of the C sites (3.0×10²¹ cm⁻³)", "series": ["Dopants on 6.25% of the C sites of 3C-SiC (3.0×10²¹ cm⁻³)", "N on C in 3C-SiC"], "host": {"name": "3C-SiC", "space_group": "F-43m", "conventional_vectors_ang": {"a": [4.357, 0.0, 0.0], "b": [0.0, 0.0, 4.357], "c": [0.0, -4.357, 0.0]}, "about": "Its lattice was relaxed beforehand in our DFT code, with r²SCAN.", "conduction_edge_at": "X", "valence_edge_at": "Γ"}, "cell": {"about": "One neutral dopant in a periodic cell with the undoped lattice, so the dopants form an ordered array, all of them substitutional, with no pairs, clusters or compensating defects. It doesn't show whether so much can be dissolved, or how much of it would be active in a real sample. In particular, one neutral dopant can't form a negative DX centre by taking another's electron.", "formula": "Si16C15N", "nearest_dopants_apart_ang": 7.5, "vectors_ang": [[-4.357, 4.357, 4.357], [4.357, -4.357, 4.357], [4.357, 4.357, -4.357]]}, "structure": {"method": "r²SCAN in VASP 6.6.1 (our patched build), on a k-mesh of 4×4×4, shifted off Γ, with our own optimiser. PBEsol first relaxed 6 starts with no symmetry in a cell of 64 atoms: the dopant on its site, with its neighbours moved out or in, with a bond broken in either of two ways, and shaken. r²SCAN then relaxed the lowest few there, each with the symmetry that it nearly had, and the best once more with no symmetry and a bond stretched. The lowest, and up to three others that might be lower at this concentration, were then relaxed in this cell. A form with less symmetry is taken only if it's lower by about 0.03 eV. In r²SCAN, a dopant whose valence differs from the replaced atom's began with a moment, and unless one is given lost it, or was lower without it. A hybrid's own relaxation, which wasn't run, might trap a carrier that this leaves free.", "site": "C site, beside 4 Si", "point_group": "-43m", "keeps_the_site's_symmetry": true, "dopant's_move_ang": 0.0, "bonds_ang": ["Si 1.911", "Si 1.911", "Si 1.911", "Si 1.911"], "the_replaced_atom's_bonds_ang": ["Si 1.887", "Si 1.887", "Si 1.887", "Si 1.887"], "atoms_near_the_dopant_ang": ["N 0.000 0.000 0.000", "Si -1.104 1.104 1.104", "Si -1.104 -1.104 -1.104", "Si 1.104 1.104 -1.104", "Si 1.104 -1.104 1.104", "C -0.004 -2.168 2.168", "C -0.004 2.168 -2.168", "C -2.168 -0.004 2.168", "C 2.168 2.168 0.004", "C 2.168 0.004 2.168", "C -2.168 2.168 -0.004", "C 0.004 2.168 2.168", "C 0.004 -2.168 -2.168", "C 2.168 -0.004 -2.168", "C 2.168 -2.168 -0.004", "C -2.168 0.004 -2.168", "C -2.168 -2.168 0.004", "Si 3.269 1.091 1.091", "Si 1.091 -3.268 -1.091", "Si 1.091 3.269 1.091", "Si 1.091 1.091 3.269", "Si 1.091 -1.091 -3.268", "Si -1.091 -3.268 1.091", "Si 3.268 -1.091 -1.091", "Si -1.091 1.091 -3.268", "Si -1.091 -1.091 3.269", "Si -1.091 3.269 -1.091", "Si -3.269 1.091 -1.091", "Si -3.269 -1.091 1.091"]}, "lattice_strain": {"method": "r²SCAN in VASP 6.6.1 (our patched build): the doped cell's stress, less the undoped cell's and corrected for the plane waves' cutoff and the forces left on its atoms, over the host's stiffness. This is the strain that would free the cell, to first order, averaged over the dopant's orientations. It includes the free carriers' own effect. The bands below are at the undoped lattice, and the gap's further change is the undoped host's under this strain, in r²SCAN.", "known_error": "Against measured lattices, for 17 dopants in Si, Ge, diamond, GaAs, GaSb and two oxides, the median error in the strain over the dopants' density was 0.25 Å³, or 9%, with every sign right, which passed our check. In those oxides, Nb's in SrTiO₃ was 1% too large, and Sn's in In₂O₃ 37% too small. It has no layered host.", "mean_linear_strain_percent": -0.288, "linear_strain_over_the_dopants'_density_ang3": -0.95, "gap's_further_change_eV": -0.006}, "bands": {"method": "Each method is a self-consistent run in VASP 6.6.1 (our patched build) on the structure above, with a Gaussian smearing of 0.08 eV and no spin–orbit coupling. Our own script unfolds its orbitals by projecting them on the host's Bloch states. A doped cell's band edge is where most of the weight of the host's edge state has gone, so the dopant's own states may lie in the gap beyond it. Where the dopant splits degenerate states, an edge or valley is the mean of those that fold onto one k-point of the cell. Changes are from the same cell with no dopant, and an edge's own shift is against the mean potential at the cores of the host's atoms beyond the dopant's neighbours. A share on an atom is that of the weight within all the atoms' spheres. Carriers count as free where over half of their orbital (or 35%, if that gives a whole number of them) lies on the host's few states nearest the edge, or nearly all on its nearest dozen, and the edge itself holds some. Two filled orbitals that share one such state evenly count as one. The plane waves reach 430 eV, with the PAW files C_GW, N_GW and Si_GW. The undoped host's Fermi surface for that many carriers comes from fine k-meshes of its primitive cell, in the same method, at 0 K, and gives the rigid bands' values. The unfolded band's shift and slope at 2 pairs of k-points then give the values with the dopant, and those with the same carriers in a uniform background in its place. Those points lie away from the array's Bragg planes, on HSE06's surface for the nearest of 0.5, 1, 2 or 3 carriers in the cell. An ordered array also slows an orbital just by mixing in the host's states that it folds nearby, as a random alloy wouldn't. So the slope is divided by that which the same mixture of up to 14 of the nearest would have in the rigid bands. The Fermi level and the edges keep the array's repulsion between those states, except among nearly level ones, whose mean is taken. The optical mass is ne²/ε₀ωp², with ωp unscreened, so a measured plasma edge lies lower by about √ε∞. It has no enhancement by phonons. None of these functionals has the carriers' dynamical screening, which narrows a real doped crystal's gap, and only the hybrid has part of their exchange. The array folds host states near the conduction edge onto each other, and the dopant's self-consistent potential mixes them. The scattering potential is the root-mean-square matrix element between those that first become nearly level, about 0.00 eV from the edge and 1.44 Å⁻¹ apart, times the cell's volume. Where a second band is nearly level at the same wavevector, the mean includes the element with it too, which may be zero by symmetry. In the Born approximation the rate of scattering between them goes as its square. It isn't a mobility, and says nothing of scattering between other states. It's left out where the dopant mixes them strongly with further levels.", "known_error": "The masses missed our check against measured plasma energies: for 10 pairs of host and dopant, HSE06's median error was 32%, and the meta-GGAs' 19 to 34%. In HSE06, Mo in In₂O₃ got no mass, and counts as a miss. P in Ge was within 1%, Sn in In₂O₃ about 10% too light, C in GaAs 45% too heavy, and Nb in SrTiO₃ 65% too light. Two labs' masses for Al in ZnO themselves differ by a factor of 1.8. The rise of the absorption edge, or of the Fermi level over the valence edge, missed our check: for 10 donors in oxides and GaN, HSE06's was always above the measured one, by a median of 0.24 eV, or 82%, and the meta-GGAs' by 0.23 to 0.29 eV. It had the right order in 39 of the 41 pairs of one lab's samples that differ by over 0.05 eV. The gap's narrowing by carriers missed our check: for Si in β-Ga₂O₃ and Zn in GaAs, HSE06 gave only about 12% of that inferred from measurements, and the meta-GGAs about 5%. In our tests on F in ZnO and Al in Si, a cutoff of 620 eV with finer grids moved the meta-GGAs' change of gap, Fermi level and mass by at most 1%. For Al in 54 atoms of Si, a finer k-mesh moved HSE06's by 3%, 1% and under 1%. The array's shape matters. For 147 dopants in two shapes of cell, scaled to one concentration, r²SCAN's change of gap differed by a median of 0.012 eV (28% of it), and for one in ten by over 0.04 eV, or more than its own size. Between two shapes of cell, for 120 donors and acceptors in r²SCAN, the dopant's effect on the Fermi level differed by a median of 0.006 eV (2% of its depth), and for one in ten by over 0.04 eV (9%). Its effect on the mass differed by under 4% of the mass for nine in ten.", "HSE06, a screened hybrid": {"k_mesh": "3×3×3, through Γ", "spin": "It was run without spin.", "outcome": "Each dopant gives 1 free electron to the host's conduction band, or 3.0×10²¹ cm⁻³.", "undoped_gap_eV": 2.223, "gap_change_eV": -0.039, "conduction_edge": {"shift_eV": -0.182, "weight_kept_percent": 99, "on_the_dopant_percent": 2.4, "split_between": [{"shift_eV": -0.46, "weight_percent": 32}, {"shift_eV": -0.047, "weight_percent": 67}]}, "valence_edge": {"shift_eV": -0.143, "weight_kept_percent": 96, "on_the_dopant_percent": 2.2}, "free_electrons": {"with_the_dopant": {"fermi_level_above_the_conduction_edge_eV": 0.992, "fermi_level_above_the_valence_edge_eV": 3.175, "optical_mass_in_electron_masses": 0.388, "unscreened_plasma_energy_eV": 3.28}, "undoped_in_a_uniform_background": {"gap_change_eV": -0.108, "fermi_level_above_the_conduction_edge_eV": 1.017, "optical_mass_in_electron_masses": 0.391, "unscreened_plasma_energy_eV": 3.26}, "undoped_with_rigid_bands": {"fermi_level_above_the_conduction_edge_eV": 0.983, "optical_mass_in_electron_masses": 0.402, "unscreened_plasma_energy_eV": 3.22, "states_at_the_fermi_level_per_eV_cm3": 5.4e+21}}, "band_at_the_fermi_surface": {"slope_over_the_undoped_band's": 1.04, "at_each_pair_of_k_points": [1.04, 1.03], "with_only_the_seven_nearest_put_down_to_the_array": 1.03, "with_the_array's_own_slowing": 1.04, "weight_kept_percent": 95, "on_the_dopant_percent": 3.4, "mostly_in_its_shell": "s", "on_the_replaced_atom_when_undoped_percent": 1.5}, "scattering_potential_for_electrons_eV_ang3": 45.0, "notes": ["The dopant's effect on the Fermi level's depth is uncertain. Against the uniform background it's -0.03 eV by the sampled k-points, but -0.16 eV by the two cells' own k-meshes, of a depth of 0.99 eV."]}, "r²SCAN, a meta-GGA": {"k_mesh": "6×6×6, shifted off Γ", "spin": "It was run without spin.", "outcome": "Each dopant gives 1 free electron to the host's conduction band, or 3.0×10²¹ cm⁻³.", "undoped_gap_eV": 1.72, "gap_change_eV": 0.034, "conduction_edge": {"shift_eV": -0.11, "weight_kept_percent": 99, "on_the_dopant_percent": 2.3, "split_between": [{"shift_eV": -0.319, "weight_percent": 32}, {"shift_eV": -0.008, "weight_percent": 67}]}, "valence_edge": {"shift_eV": -0.144, "weight_kept_percent": 95, "on_the_dopant_percent": 2.2}, "free_electrons": {"with_the_dopant": {"fermi_level_above_the_conduction_edge_eV": 0.945, "fermi_level_above_the_valence_edge_eV": 2.7, "optical_mass_in_electron_masses": 0.411, "unscreened_plasma_energy_eV": 3.19}, "undoped_in_a_uniform_background": {"gap_change_eV": -0.027, "fermi_level_above_the_conduction_edge_eV": 0.963, "optical_mass_in_electron_masses": 0.411, "unscreened_plasma_energy_eV": 3.18}, "undoped_with_rigid_bands": {"fermi_level_above_the_conduction_edge_eV": 0.96, "optical_mass_in_electron_masses": 0.412, "unscreened_plasma_energy_eV": 3.18, "states_at_the_fermi_level_per_eV_cm3": 5.6e+21}, "rigid_bands'_change_with_spin_orbit_coupling": {"fermi_level's_depth_eV": 0.0, "optical_mass_percent": 0}}, "band_at_the_fermi_surface": {"slope_over_the_undoped_band's": 1.0, "at_each_pair_of_k_points": [1.01, 1.0], "with_only_the_seven_nearest_put_down_to_the_array": 1.0, "with_the_array's_own_slowing": 1.01, "weight_kept_percent": 96, "on_the_dopant_percent": 3.2, "mostly_in_its_shell": "s", "on_the_replaced_atom_when_undoped_percent": 1.5}, "scattering_potential_for_electrons_eV_ang3": 34.0, "notes": ["The dopant's effect on the Fermi level's depth is uncertain, as another method's note shows."]}, "TASK, a meta-GGA made for band gaps": {"k_mesh": "6×6×6, shifted off Γ", "spin": "It was run without spin.", "outcome": "Each dopant gives 1 free electron to the host's conduction band, or 3.0×10²¹ cm⁻³.", "undoped_gap_eV": 1.99, "gap_change_eV": -0.009, "conduction_edge": {"shift_eV": -0.166, "weight_kept_percent": 99, "on_the_dopant_percent": 2.2, "split_between": [{"shift_eV": -0.392, "weight_percent": 32}, {"shift_eV": -0.056, "weight_percent": 67}]}, "valence_edge": {"shift_eV": -0.157, "weight_kept_percent": 95, "on_the_dopant_percent": 2.1}, "free_electrons": {"with_the_dopant": {"fermi_level_above_the_conduction_edge_eV": 1.021, "fermi_level_above_the_valence_edge_eV": 3.001, "optical_mass_in_electron_masses": 0.38, "unscreened_plasma_energy_eV": 3.31}, "undoped_in_a_uniform_background": {"gap_change_eV": -0.087, "fermi_level_above_the_conduction_edge_eV": 1.04, "optical_mass_in_electron_masses": 0.381, "unscreened_plasma_energy_eV": 3.31}, "undoped_with_rigid_bands": {"fermi_level_above_the_conduction_edge_eV": 1.031, "optical_mass_in_electron_masses": 0.385, "unscreened_plasma_energy_eV": 3.29, "states_at_the_fermi_level_per_eV_cm3": 5.2e+21}}, "band_at_the_fermi_surface": {"slope_over_the_undoped_band's": 1.01, "at_each_pair_of_k_points": [1.02, 1.01], "with_only_the_seven_nearest_put_down_to_the_array": 1.01, "with_the_array's_own_slowing": 1.01, "weight_kept_percent": 96, "on_the_dopant_percent": 3.1, "mostly_in_its_shell": "s", "on_the_replaced_atom_when_undoped_percent": 1.6}, "scattering_potential_for_electrons_eV_ang3": 37.0, "notes": ["The dopant's effect on the Fermi level's depth is uncertain. Against the uniform background it's -0.02 eV by the sampled k-points, but +0.02 eV by the two cells' own k-meshes, of a depth of 1.02 eV."]}, "LAK, a meta-GGA made for gaps and bonding": {"k_mesh": "6×6×6, shifted off Γ", "spin": "It was run without spin.", "outcome": "Each dopant gives 1 free electron to the host's conduction band, or 3.0×10²¹ cm⁻³.", "undoped_gap_eV": 2.134, "gap_change_eV": -0.03, "conduction_edge": {"shift_eV": -0.173, "weight_kept_percent": 99, "on_the_dopant_percent": 2.2, "split_between": [{"shift_eV": -0.401, "weight_percent": 32}, {"shift_eV": -0.062, "weight_percent": 67}]}, "valence_edge": {"shift_eV": -0.143, "weight_kept_percent": 95, "on_the_dopant_percent": 2.1}, "free_electrons": {"with_the_dopant": {"fermi_level_above_the_conduction_edge_eV": 0.928, "fermi_level_above_the_valence_edge_eV": 3.031, "optical_mass_in_electron_masses": 0.412, "unscreened_plasma_energy_eV": 3.18}, "undoped_in_a_uniform_background": {"gap_change_eV": -0.103, "fermi_level_above_the_conduction_edge_eV": 0.952, "optical_mass_in_electron_masses": 0.413, "unscreened_plasma_energy_eV": 3.18}, "undoped_with_rigid_bands": {"fermi_level_above_the_conduction_edge_eV": 0.94, "optical_mass_in_electron_masses": 0.418, "unscreened_plasma_energy_eV": 3.16, "states_at_the_fermi_level_per_eV_cm3": 5.6e+21}}, "band_at_the_fermi_surface": {"slope_over_the_undoped_band's": 1.01, "at_each_pair_of_k_points": [1.02, 1.01], "with_only_the_seven_nearest_put_down_to_the_array": 1.01, "with_the_array's_own_slowing": 1.02, "weight_kept_percent": 95, "on_the_dopant_percent": 3.2, "mostly_in_its_shell": "s", "on_the_replaced_atom_when_undoped_percent": 1.4}, "scattering_potential_for_electrons_eV_ang3": 37.0, "notes": ["The dopant's effect on the Fermi level's depth is uncertain, as another method's note shows."]}, "agreement": "The methods agree on the number of free carriers. At the undoped lattice the gap narrows in HSE06 and LAK, and widens in r²SCAN, and changes by no more than 0.01 eV in TASK. Against the rigid bands', the optical mass changes by no more than 8% in HSE06, r²SCAN, TASK and LAK."}, "run_times": ["PBEsol relaxation of a doped cell in VASP, 6 runs (64 atoms): 179 to 429 s each on 8 vCPUs (AMD EPYC, Intel Xeon).", "r²SCAN relaxation of a doped cell in VASP (64 atoms): 524 s on 16 vCPUs (AMD EPYC).", "r²SCAN relaxation of a doped cell in VASP (64 atoms): 1,083 s on 32 vCPUs (Intel Xeon).", "r²SCAN relaxation of a doped cell in VASP (32 atoms): 188 s on 8 vCPUs (AMD EPYC).", "r²SCAN bands of the doped cell in VASP (32 atoms): 201 s on 8 vCPUs (AMD EPYC).", "r²SCAN stress of the doped cell in VASP (32 atoms): 434 s on 8 vCPUs (AMD EPYC).", "r²SCAN stress of the undoped cell in VASP (32 atoms): 257 s on 8 vCPUs (AMD EPYC).", "r²SCAN bands of the undoped cell in VASP (32 atoms): 164 s on 16 vCPUs (AMD EPYC).", "r²SCAN bands of the undoped cell with carriers in a uniform background in VASP (32 atoms): 321 s on 8 vCPUs (AMD EPYC).", "TASK bands of the doped cell in VASP (32 atoms): 272 s on 8 vCPUs (AMD EPYC).", "TASK bands of the undoped cell in VASP (32 atoms): 177 s on 16 vCPUs (AMD EPYC).", "TASK bands of the undoped cell with carriers in a uniform background in VASP (32 atoms): 172 s on 8 vCPUs (AMD EPYC).", "LAK bands of the doped cell in VASP (32 atoms): 226 s on 8 vCPUs (Intel Xeon).", "LAK bands of the undoped cell in VASP (32 atoms): 144 s on 16 vCPUs (AMD EPYC).", "LAK bands of the undoped cell with carriers in a uniform background in VASP (32 atoms): 347 s on 8 vCPUs (AMD EPYC).", "HSE06 bands of the doped cell in VASP (32 atoms): 441 s on 32 vCPUs (Intel Xeon).", "HSE06 bands of the undoped cell in VASP (32 atoms): 540 s on 32 vCPUs (Intel Xeon).", "HSE06 bands of the undoped cell with carriers in a uniform background in VASP (32 atoms): 483 s on 32 vCPUs (AMD EPYC)."]}